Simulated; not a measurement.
{"formula": "AuZn2", "space_group": "Cmcm", "property": "plasma frequency and Fermi velocity", "method": {"name": "r²SCAN", "program": "The DFT code and BoltzTraP2 26.3.1", "known_error": "In our tests on 28 metals, its plasma frequencies missed the measured ones by 13% in the median and were mostly too high, most of all in the magnets Fe and FeSn, at 1.7 and 2.6 times the measured."}, "notes": ["BoltzTraP2 interpolated the bands from 348 irreducible k-points. The sums over the Fermi surface are at 300 K, without spin–orbit coupling. The plasma frequency is Drude's, unscreened. All electrons are taken to have one mean free path λ, which isn't calculated. Correlations that make electrons heavier are left out."], "structure": {"cell": {"a": 8.238, "b": 4.925, "c": 4.481}, "sites": [["Au", "4c", 0, 0.2003, 0.25], ["Zn", "8g", 0.1701, 0.6791, 0.25]], "relaxed_in": "r²SCAN", "starting_structure": "a calculated one from the Open Quantum Materials Database"}, "values": {"plasma_frequency_eV": 8.2, "rms_fermi_velocity_1e5_m_per_s": 12.9, "resistivity_times_mean_free_path_1e-16_ohm_m2": 9.63, "lowest_plasma_frequency_eV": 7.64, "highest_plasma_frequency_eV": 8.66, "resistivity_times_mean_free_path_along_best_axis_1e-16_ohm_m2": 8.76, "resistivity_times_mean_free_path_along_worst_axis_1e-16_ohm_m2": 11.1}, "ground_state": {"method": "r²SCAN", "program": "dft", "energy_above_hull_meV_per_atom": 4, "magnetic_order": "none"}, "notes_on_the_results": {"notes": ["The plasma frequency is 8.66 eV along c, 8.26 along a and 7.64 along b, with a root mean square of 8.20. On their own k-mesh, these sums have 0.23 states per eV and atom at the Fermi level.", "The resistivity times λ is 8.76 × 10⁻¹⁶ Ω m² along c, 9.33 along a and 11.1 along b, with a harmonic mean of 9.63."]}, "run_times": {"this_property": ["r²SCAN single point with band energies, 2 runs (6 atoms, 504 k-points): 13 s (bands at 155 k-points) and 24 s (bands at 320 k-points) on 4 vCPUs (AMD EPYC).", "r²SCAN single point with band energies (6 atoms, 504 k-points, bands at 348 k-points): 8 s on 16 vCPUs (AMD EPYC).", "BoltzTraP2, band interpolation and Boltzmann transport, 2 runs (6 atoms, 4 bands): 10 s (155 irreducible k-points) and 10 s (348 irreducible k-points) on 4 vCPUs (Intel Xeon).", "Together these used 5.9 vCPU-minutes."]}}